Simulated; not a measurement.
{"formula": "TbRhZn", "space_group": "Pnma", "property": "orbital make-up of the electronic states", "method": {"name": "r²SCAN, with Löwdin's projections of the states", "program": "our DFT code", "known_error": "In our tests on 61 crystals, our DFT code and VASP agreed within 0.05 eV on a centre and 1 point on a share nine times in ten, but another choice of orbitals often changes a share by 10 to 60% of itself, and typically moves a centre by 0.1 eV, or by 0.3 for an early metal's d and 0.7 for a metal's p."}, "notes": ["Our DFT code projects the states on free atoms' orbitals, made orthogonal by Löwdin's method, and our own script averages over energy, so counts and shares are approximate.", "A shell's centre is the mean energy of the middle 80% of its filled states, over all its element's atoms, and its marks are the means around their 10% and 90% points. Its count includes its share of the bonds, so a formally empty shell has one too.", "In our tests against measurement (in arXiv:1505.05245 and arXiv:2007.11150), r²SCAN put the d states of Zn and Cd 1.6 to 3.2 eV too high.", "Energies are from the Fermi level, and states are counted down to −12 eV, or −17 for Tb 5d and Zn 3d. A shell may have gaps between its marks, so its centre is a mean and needn't be a level. Weight in a distant band can pull a mark far out, and the centre too.", "Densities of states are of both spins, and are converged to about 5%, except beside narrow peaks and in dips. Those at the Fermi level are averaged over about 0.1 eV, so beside a steep edge they take in its tail.", "The rest of the states lies in shells that aren't named, such as most elements' outer s, or in no orbital, as between the atoms. Most metals' empty p shells aren't projected on, so their neighbours' counts and shares take in part of that weight.", "The d shell of Tb is wide enough to take in part of the neighbours' states, so its weight in the filled states and at the Fermi level can be too high.", "The remaining notes are on the crystal's structure and ground state.", "Tb is calculated as trivalent, with its 4f electrons held in the core, so their moment and levels are left out. Its PAW file is pslibrary's, regenerated with an added f projector that was set by agreement with VASP."], "structure": {"cell": {"a": 6.931, "b": 4.003, "c": 8.06}, "sites": [["Tb", "4c", 0.0392, 0.25, 0.1851], ["Rh", "4c", 0.2561, 0.25, 0.8779], ["Zn", "4c", 0.1356, 0.25, 0.5636]], "relaxed_in": "r²SCAN", "starting_structure": "a calculated one from the Materials Project"}, "values": {"filled_shells": {"Tb 5d": {"electrons_per_atom": 2.2, "centre_eV": -2.52, "lower_mark_eV": -5.2, "upper_mark_eV": -0.5}, "Rh 4d": {"electrons_per_atom": 8.6, "centre_eV": -2.39, "lower_mark_eV": -3.7, "upper_mark_eV": -1.4}, "Zn 3d": {"electrons_per_atom": 9.9, "centre_eV": -7.27, "lower_mark_eV": -7.4, "upper_mark_eV": -7.1}}, "states_at_the_fermi_level_per_eV_per_atom": 0.44, "mean_states_per_eV_per_atom_in_ranges_from_the_fermi_level": {"−1.5 to 0 eV": 0.44, "−0.3 to 0 eV": 0.43, "0 to 0.3 eV": 0.48, "0 to 1.5 eV": 0.55}, "shares_at_the_fermi_level_percent": {"Tb 5d": 42, "Rh 4d": 22, "Zn 3d": 1, "the rest": 36}, "states_at_the_fermi_level_per_eV_per_atom_of_its_element": {"Tb 5d": 0.55, "Rh 4d": 0.28, "Zn 3d": 0.008}}, "ground_state": {"method": "r²SCAN", "program": "our DFT code", "energy_above_hull_meV_per_atom": 0, "magnetic_order_without_4f_moments": "none"}, "notes_on_the_results": {"notes": ["Within 1.5 eV of the Fermi level the density of states, per eV and atom and averaged over about 0.1 eV, is highest (0.84) at the upper end of that range. Within 1.5 eV of the Fermi level it is lowest (0.29) at −0.75 eV."]}, "run_times": {"this_property": ["Our DFT code, r²SCAN single point with density of states (12 atoms, 225 k-points, 1,280-point k-mesh for the density of states): 30 s on 16 vCPUs (AMD EPYC)."]}}